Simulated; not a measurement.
{"formula": "Li2Mn2Cl7", "space_group": "C2/m", "property": "effective masses", "method": {"name": "r²SCAN+U+rVV10 without spin–orbit coupling or phonons, as the bare bands' conductivity masses, averaged over each edge's carriers at 300 K", "program": "The DFT code and BoltzTraP2 26.3.1", "known_error": "We have no test on magnets, whose masses depend strongly on the functional and the U."}, "notes": ["A carrier's mass is the harmonic mean over directions.", "The distance to the next band is the least at one k-point, among the states within 0.1 eV of the edge.", "The moments are held in their order, which a real crystal may have lost at 300 K. Another order, even of nearly the same energy, can halve or double a heavy mass.", "The magnetic cell is 4 times as large as the crystal's primitive cell. That folds the bands, so the next band can be the same one, brought from another wavevector.", "These masses can depend strongly on the U, and with the same U two codes differed by a quarter in one of our tests. Real carriers in such a crystal may hop as small polarons, which are left out.", "The remaining notes are on the crystal's structure and ground state.", "In our tests on five chlorides and bromides, the gap in r²SCAN with a U was up to 1.5 eV too narrow.", "r²SCAN+U+rVV10 can choose the wrong magnetic order, or give one to a crystal that really has none."], "values": {"electron_mass_mₑ": 1.2, "electron_masses_by_direction_mₑ": {"at 12° from [10−1]": 0.69, "along b": 1.6, "at 2° from [101]": 2.9}, "electron_density_of_states_mass_mₑ": 1.2, "effective_density_of_conduction_states_at_300_K_per_cm3": 3.2e+19, "distance_to_the_next_conduction_band_of_its_spin_eV": 0.02, "hole_mass_mₑ": 1.6, "hole_masses_by_direction_mₑ": {"at 11° from [10−1]": 0.79, "at 20° from [101]": 3.3, "along b": 3.9}, "hole_density_of_states_mass_mₑ": 2.7, "effective_density_of_valence_states_at_300_K_per_cm3": 1.1e+20, "distance_to_the_next_valence_band_of_its_spin_eV": 0.01}, "structure": {"cell": {"a": 7.473, "b": 11.383, "c": 6.312, "beta": 92.88}, "sites": [["Li", "4g", 0, 0.2791, 0], ["Mn", "4i", 0.2873, 0, 0.3692], ["Cl", "2c", 0, 0, 0.5], ["Cl", "4i", 0.4081, 0, 0.7397], ["Cl", "8j", 0.2443, 0.1876, 0.2281]], "relaxed_in": "r²SCAN+U+rVV10 (U = 1.7 eV on Mn)", "starting_structure": "a calculated one from the Alexandria database"}, "ground_state": {"method": "r²SCAN+U+rVV10", "program": "dft", "energy_above_hull_meV_per_atom": 90, "magnetic_order": "antiferromagnetic"}, "run_times": {"this_property": ["r²SCAN+U+rVV10 single point with band energies, 8 runs (44 atoms, 48 k-points, spin-polarised): from 29 s (bands at 20 k-points) to 7.3 min (bands at 160 k-points) on 16 vCPUs, summing to 19 min.", "BoltzTraP2, band interpolation and Boltzmann transport (44 atoms, 14 bands, 374 irreducible k-points): 4 s on 4 vCPUs (Intel Xeon).", "Together these used 5.1 vCPU-hours."]}}